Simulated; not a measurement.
{"material": "amorphous ScYO₃ on GaN", "family": "amorphous insulators on GaN and silicon carbide", "design": {"channel": "GaN", "host": "Y", "guest": "Sc", "share": 0.5, "nitrogen": 0}, "what": "one cell of amorphous ScYO₃", "formula": "Sc20Y20O60", "method": "Quenched from the melt with the learned potential PET-MAD, which also gave the vibrations, and relaxed with its cell in r²SCAN (our DFT code). The gap with vibrations is from one snapshot, so its difference from the gap at rest is noisy. A gap is at Γ. It passes over one filled level for every 20 anions, and up to as many empty ones that are spread over fewer than ten atoms. The optical permittivity is from r²SCAN in VASP.", "check_against_measurements": {"summary": "Barriers for holes were compared with 18 photoemission values from three groups, mostly of simple oxides on GaN. A change of insulator within one group's values was 0.63 eV off, against 1.03 eV for predicting no change, but among the metal oxides alone it was hardly better than predicting no change. Barriers for electrons failed the same check (1.6 eV off, no better than no change), and oxynitrides, the interface's own dipole and the other properties are unchecked.", "properties": {"barrier for holes": {"bar": "missed, with an error in a change of 0.63 eV, where 0.5 was allowed and predicting no change gives 1.03", "least_change_taken_as_resolved": "0.65 eV"}}, "failed": {"barrier for electrons": "an error in a change of 1.63 eV, against a bar of 0.50 and 1.60 for predicting no change"}}, "known_limit": "Against 12 measured cases on GaN and SiC, ten of this method's conduction edges were within about 0.8 eV, as often high as low. MgO's was about 3 eV too low, and that of an oxide of Al and Ti 1.5 eV too high. So a change in the barrier for electrons between insulators was no better than predicting none.", "caveats": ["By our own rule, a cell is partly crystallised if its cations' strongest Bragg peak is over half a perfect crystal's. Glassy ones have 0.15 to 0.4 of it, and some lie between.", "The hybrid's gaps of these glasses can miss those of real films by about 2 eV either way. Silica's is 9.9 eV against a measured 8.9 (Afanas'ev and Stesmans, 2000), and MgO's barriers on GaN are 2.3 eV for holes and 0.1 for electrons, against a measured 1.2 and 2.8 (Supardan and colleagues, 2019)."], "quench_ps": 13.8, "partly_crystallised": false, "density_g_cm3": 4.384, "optical_permittivity_zz": 3.936, "gap_ev": {"r2scan": 4.188, "hse06": 5.258, "dielectric_dependent_pbe0": 6.04, "dielectric_dependent_pbe0_with_vibrations": 5.972}, "cations": {"Sc": {"anions_around": 5.7, "median_bond_angstrom": 2.102}, "Y": {"anions_around": 6.5, "median_bond_angstrom": 2.305}}, "largest_force_left_ev_angstrom": 0.032, "structure_from_learned_potential": {"lattice_angstrom": [[11.143, 0.0, 0.0], [0.0, 11.143, 0.0], [0.0, 0.0, 11.143]], "sites_fractional": [["O", 0.2034, 0.6761, 0.2358], ["Sc", 0.9884, 0.1784, 0.4431], ["Sc", 0.9565, 0.841, 0.7661], ["O", 0.9489, 0.1785, 0.2548], ["Sc", 0.2971, 0.8145, 0.3318], ["O", 0.8222, 0.7006, 0.6706], ["Y", 0.6553, 0.5548, 0.989], ["Sc", 0.4474, 0.0618, 0.8083], ["O", 0.1023, 0.0603, 0.5589], ["Y", 0.6617, 0.8036, 0.7395], ["Y", 0.7373, 0.0471, 0.8695], ["O", 0.2599, 0.4993, 0.6789], ["O", 0.1461, 0.9171, 0.3269], ["O", 0.888, 0.0206, 0.4416], ["O", 0.029, 0.8004, 0.6025], ["Sc", 0.054, 0.7958, 0.2101], ["O", 0.8906, 0.9139, 0.9206], ["O", 0.5694, 0.1756, 0.8926], ["Sc", 0.8006, 0.5832, 0.2405], ["O", 0.6527, 0.8603, 0.9331], ["O", 0.5332, 0.4471, 0.4377], ["Sc", 0.3117, 0.0491, 0.0504], ["O", 0.229, 0.5039, 0.9491], ["O", 0.1655, 0.1668, 0.3581], ["O", 0.9436, 0.9443, 0.1641], ["O", 0.3311, 0.0122, 0.6687], ["O", 0.6173, 0.6169, 0.7984], ["O", 0.2484, 0.4205, 0.4087], ["O", 0.4096, 0.6901, 0.9957], ["Y", 0.1087, 0.5183, 0.3279], ["Y", 0.0147, 0.5724, 0.9623], ["Y", 0.0227, 0.0367, 0.977], ["O", 0.0352, 0.5579, 0.5262], ["O", 0.1077, 0.957, 0.8181], ["O", 0.9813, 0.376, 0.0234], ["O", 0.07, 0.2314, 0.8242], ["Y", 0.1696, 0.3169, 0.9876], ["O", 0.9224, 0.4433, 0.2953], ["Sc", 0.5235, 0.8261, 0.0581], ["Y", 0.6275, 0.318, 0.7454], ["O", 0.7473, 0.407, 0.8821], ["O", 0.1626, 0.1537, 0.0971], ["O", 0.9721, 0.4655, 0.7941], ["Y", 0.2499, 0.8112, 0.9067], ["Sc", 0.8522, 0.4106, 0.4768], ["O", 0.696, 0.2246, 0.1975], ["Y", 0.5932, 0.2695, 0.3848], ["Y", 0.611, 0.5715, 0.5556], ["Sc", 0.1805, 0.1029, 0.7351], ["O", 0.5544, 0.7616, 0.5775], ["Y", 0.1065, 0.3811, 0.6723], ["Y", 0.7849, 0.0558, 0.2633], ["O", 0.0891, 0.7112, 0.8366], ["Sc", 0.8089, 0.549, 0.7697], ["O", 0.3846, 0.9548, 0.4266], ["O", 0.789, 0.1938, 0.7435], ["Y", 0.3448, 0.5315, 0.1115], ["Y", 0.3799, 0.3742, 0.55], ["O", 0.753, 0.4482, 0.6269], ["O", 0.7733, 0.5861, 0.4233], ["O", 0.3367, 0.7459, 0.7409], ["O", 0.4874, 0.4459, 0.9733], ["Y", 0.1777, 0.6712, 0.6393], ["Sc", 0.4041, 0.8528, 0.5905], ["O", 0.5821, 0.9889, 0.7154], ["O", 0.1712, 0.9155, 0.0695], ["Sc", 0.5042, 0.9987, 0.2804], ["O", 0.2884, 0.745, 0.4959], ["Sc", 0.0898, 0.0668, 0.231], ["Sc", 0.2923, 0.296, 0.2832], ["Y", 0.7203, 0.0814, 0.576], ["Sc", 0.0299, 0.9163, 0.4722], ["Sc", 0.8648, 0.3195, 0.16], ["Sc", 0.2832, 0.1018, 0.4939], ["O", 0.3978, 0.2172, 0.4129], ["O", 0.7397, 0.4523, 0.1383], ["O", 0.8616, 0.1607, 0.9867], ["O", 0.9958, 0.3229, 0.5335], ["Sc", 0.908, 0.6804, 0.5122], ["O", 0.4085, 0.9391, 0.943], ["O", 0.835, 0.6503, 0.9243], ["Y", 0.8032, 0.813, 0.0611], ["O", 0.7915, 0.2484, 0.4416], ["O", 0.9642, 0.7657, 0.366], ["O", 0.6511, 0.9419, 0.1661], ["O", 0.9449, 0.6688, 0.1382], ["Sc", 0.8937, 0.2963, 0.8677], ["O", 0.4307, 0.123, 0.1619], ["O", 0.193, 0.4104, 0.1731], ["O", 0.297, 0.1504, 0.895], ["O", 0.4355, 0.3722, 0.2001], ["Y", 0.405, 0.5595, 0.8183], ["O", 0.6318, 0.0589, 0.3916], ["O", 0.417, 0.8579, 0.204], ["Y", 0.548, 0.273, 0.0738], ["O", 0.6698, 0.6873, 0.137], ["O", 0.2494, 0.2404, 0.6272], ["O", 0.8132, 0.9421, 0.703], ["O", 0.5766, 0.224, 0.5849], ["O", 0.4963, 0.453, 0.6843]]}, "structure_after_r2scan": {"lattice_angstrom": [[10.993, 0.218, 0.151], [0.218, 11.27, 0.089], [0.151, 0.089, 11.126]], "sites_fractional": [["O", 0.2081, 0.6717, 0.2392], ["Sc", 0.9883, 0.1801, 0.4427], ["Sc", 0.9586, 0.8391, 0.7684], ["O", 0.9496, 0.1798, 0.2561], ["Sc", 0.3, 0.8147, 0.3263], ["O", 0.8278, 0.7012, 0.6786], ["Y", 0.6476, 0.559, 0.9943], ["Sc", 0.4454, 0.0648, 0.8047], ["O", 0.1016, 0.0612, 0.5583], ["Y", 0.6616, 0.8062, 0.7405], ["Y", 0.7378, 0.0464, 0.8653], ["O", 0.2581, 0.4924, 0.6804], ["O", 0.1455, 0.9131, 0.326], ["O", 0.8875, 0.0271, 0.4424], ["O", 0.0315, 0.7984, 0.6024], ["Sc", 0.0532, 0.7948, 0.2129], ["O", 0.8912, 0.9111, 0.9236], ["O", 0.5663, 0.1747, 0.8903], ["Sc", 0.7976, 0.5865, 0.2426], ["O", 0.6524, 0.8618, 0.9339], ["O", 0.5372, 0.4507, 0.4401], ["Sc", 0.3156, 0.0381, 0.055], ["O", 0.2285, 0.4999, 0.9517], ["O", 0.1714, 0.1617, 0.3539], ["O", 0.9441, 0.9457, 0.1645], ["O", 0.333, 0.0082, 0.6662], ["O", 0.6156, 0.6189, 0.7988], ["O", 0.253, 0.4112, 0.4106], ["O", 0.4152, 0.6854, 0.0009], ["Y", 0.112, 0.5111, 0.3305], ["Y", 0.0143, 0.5686, 0.9626], ["Y", 0.021, 0.0316, 0.9795], ["O", 0.0393, 0.5602, 0.5241], ["O", 0.1087, 0.9528, 0.8163], ["O", 0.9807, 0.3712, 0.0238], ["O", 0.0693, 0.2319, 0.8207], ["Y", 0.1725, 0.3091, 0.9841], ["O", 0.9224, 0.4461, 0.2942], ["Sc", 0.5198, 0.8244, 0.0574], ["Y", 0.6277, 0.321, 0.7489], ["O", 0.7423, 0.4058, 0.8882], ["O", 0.1586, 0.145, 0.0915], ["O", 0.9724, 0.4653, 0.7959], ["Y", 0.2476, 0.8135, 0.9016], ["Sc", 0.849, 0.4144, 0.4767], ["O", 0.6994, 0.2277, 0.1957], ["Y", 0.5957, 0.2776, 0.3752], ["Y", 0.606, 0.574, 0.5597], ["Sc", 0.1761, 0.1009, 0.7325], ["O", 0.5601, 0.7667, 0.5775], ["Y", 0.1047, 0.3809, 0.6658], ["Y", 0.7876, 0.0565, 0.2618], ["O", 0.0901, 0.7083, 0.8381], ["Sc", 0.8055, 0.5488, 0.7742], ["O", 0.3854, 0.9503, 0.4223], ["O", 0.7909, 0.1955, 0.741], ["Y", 0.3432, 0.5246, 0.1127], ["Y", 0.3877, 0.3662, 0.5543], ["O", 0.7532, 0.4518, 0.6316], ["O", 0.774, 0.5921, 0.4273], ["O", 0.3366, 0.7394, 0.7367], ["O", 0.4862, 0.4412, 0.9721], ["Y", 0.1802, 0.6663, 0.6366], ["Sc", 0.4008, 0.849, 0.5867], ["O", 0.5883, 0.9941, 0.7151], ["O", 0.1714, 0.9093, 0.0675], ["Sc", 0.5025, 0.0111, 0.28], ["O", 0.2923, 0.7434, 0.492], ["Sc", 0.0914, 0.0656, 0.232], ["Sc", 0.3007, 0.2889, 0.2818], ["Y", 0.7166, 0.0868, 0.5751], ["Sc", 0.0292, 0.9178, 0.4754], ["Sc", 0.8659, 0.3247, 0.1654], ["Sc", 0.2864, 0.1011, 0.4937], ["O", 0.4065, 0.2089, 0.4102], ["O", 0.737, 0.4589, 0.1454], ["O", 0.8581, 0.1568, 0.9837], ["O", 0.0002, 0.328, 0.5224], ["Sc", 0.9076, 0.6841, 0.5144], ["O", 0.4083, 0.9348, 0.9344], ["O", 0.8288, 0.6448, 0.9316], ["Y", 0.7994, 0.8142, 0.0647], ["O", 0.7898, 0.2565, 0.4427], ["O", 0.9589, 0.7764, 0.37], ["O", 0.6514, 0.9454, 0.1695], ["O", 0.9438, 0.6713, 0.1427], ["Sc", 0.8923, 0.2937, 0.8697], ["O", 0.4244, 0.1347, 0.1579], ["O", 0.196, 0.4009, 0.1733], ["O", 0.2924, 0.145, 0.8924], ["O", 0.4463, 0.3723, 0.2062], ["Y", 0.3994, 0.5564, 0.8216], ["O", 0.6316, 0.0675, 0.3904], ["O", 0.4023, 0.8894, 0.1879], ["Y", 0.5522, 0.2715, 0.0688], ["O", 0.6596, 0.6932, 0.1393], ["O", 0.2508, 0.2353, 0.6253], ["O", 0.8174, 0.942, 0.7018], ["O", 0.5676, 0.2313, 0.5906], ["O", 0.4953, 0.4567, 0.6854]]}, "run_times": ["r²SCAN and HSE06 on the channel's crystal in our DFT code (4 atoms): 11 s on 16 vCPUs (Intel Xeon).", "melt, quench and vibrations of the glass with PET-MAD, 6 runs (100 atoms): 1,968 to 2,043 s each on 4 vCPUs (AMD EPYC).", "r²SCAN relaxation of the glass in our DFT code, 6 runs (100 atoms): 74 to 296 s each on 16 vCPUs (AMD EPYC).", "levels of the glass in our DFT code, once with HSE06 and twice with dielectric-dependent PBE0, 6 runs (100 atoms): 212 to 437 s each on 16 vCPUs (AMD EPYC, Intel Xeon).", "melt and quench of the insulator on the channel with PET-MAD, 10 runs (282 atoms): 798 to 1,576 s each on 16 vCPUs (AMD EPYC, Intel Xeon).", "r²SCAN relaxation of the stack in our DFT code, 10 runs (372 atoms): 363 to 992 s each on 16 vCPUs (AMD EPYC, Intel Xeon)."]}